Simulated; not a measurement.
{"title": "SiCl₂(g) + H* → SiHCl₂*, at a surface Si atom that is rebonded to a step on H-covered Si(001)-2×1 with rebonded SB steps", "sort": "insertion in a surface bond", "process": "epitaxy on Si from the vapour, or its doping, pretreatment or contamination", "equation": "SiCl₂(g) + H* → SiHCl₂*", "surface": "H-covered Si(001)-2×1 with rebonded SB steps: a strip of the top layer, three dimers long, that repeats every eight surface spacings. The steps cross its dimer rows, and the lower terrace's first atoms are bonded to their edges. Each dangling bond bears H. The site is a surface Si atom that is rebonded to a step. In the equation, * marks a group on the surface.", "molecules": ["dichlorosilylene"], "series": [{"series": "insertion in a surface bond, as the face changes (reaction: SiCl₂(g) + H* → SiHCl₂*; crystal: Si; cover of the other sites: H)", "what_changes": "the face", "here": "(001)-2×1 with rebonded SB steps, at a surface Si atom that is rebonded to a step"}, {"series": "insertion in a surface bond, as the reaction changes (crystal: Si; face: (001)-2×1 with rebonded SB steps; cover of the other sites: H; at a surface Si atom that is rebonded to a step)", "what_changes": "the reaction", "here": "SiCl₂(g) + H* → SiHCl₂*"}], "method": {"slab": "The slab has 7 atomic layers, and was built at the bulk's r²SCAN+rVV10 lattice constants. Its lowest two layers are held, as is the underside's ending of H. The top's reconstruction and cover were chosen, and weren't tested against others. For this record DFT relaxed all but the 128 held atoms of the slab's 296 (Si₂₀₄H₉₂), in a periodic cell of 15.37 by 30.75 Å at 90° (4.73 nm²) that is 25 Å high.", "dft": "Plane-wave PAW DFT in our DFT code, with a cutoff of 510 eV (around which the plane waves fade out), the single k-point (0.25, 0.25), Gaussian smearing of 0.02 eV and a dipole correction. Each gas is one molecule in a box, at the same cutoff. Structures were converged on r²SCAN+rVV10's own forces, to 0.03 eV/Å unless a doubt says otherwise, by our optimiser, in which a learned potential only chooses the next point. Each energy is then a single point with a search for lower electronic states, magnetic ones included. The values in HSE06-D3(BJ), rev-vdW-DF2, RPBE and ωB97M-V are such single points on r²SCAN+rVV10's structures, and not those methods' own minima or saddles. RPBE has no dispersion term, so can put a state that dispersion binds, as it does a large adsorbed molecule, far too high.", "search": "Paths were searched with the potential PET-MAD (PET-MAD-S 1.6, learned from r²SCAN without spin), with D3(BJ) added. From 1 choice of reacting atoms it relaxed 133 poses with the bonds half made, tried to climb from 21 of them to saddles, and drove the bonds from 10 other starts, and found 23 paths, repeats included. 3 of the lowest paths were then tried in DFT. The record gives one that runs downhill from the gas if there is one, and otherwise the lowest, preferring those without side reactions. Each saddle has a negative curvature in DFT, and was followed down on both sides. A lower path, or another reaction altogether, may exist. Any barrier between the gas and the path's start wasn't searched for in DFT.", "clusters": "A value “on a cluster” is the slab's in ωB97M-V, plus the named method's less ωB97M-V's on H10Cl2Si5, which is cut from each structure around the reacting atoms, with H on its 9 cut bonds. A gas is its own cluster. Those runs are our DFT code's, all-electron and scalar-relativistic, with the functionals in x2c-TZVPPall with added diffuse functions, and with no counterpoise correction. CCSD(T) is on restricted Hartree–Fock orbitals, with a frozen core and frozen natural orbitals, in x2c-TZVPPall, and MP2 adds the step to x2c-QZVPPall with diffuse functions, without extrapolating. Whatever the cluster leaves out, such as most of a molecule's binding by dispersion, stays the hybrid's. As a test of the cut, the change from r²SCAN+rVV10 to ωB97M-V in the barrier differs by 0.05 eV between cluster and slab, or 8% of that value.", "zero_point_terms": "They are harmonic, from the vibrations of 8 atoms at and around the reacting bonds, with all the others held. Each is for r²SCAN+rVV10's own states, and needn't suit a method whose value is between others.", "warnings": "The optimiser's points go through the program's interface for dynamics, which can warn of a trajectory's energy whenever the search jumps to an unrelated structure. A real change of electronic state at a given structure shows against its single point, and is then listed as a doubt."}, "known_errors": ["This sort of step hasn't been checked against measurements. Where 17 of our saddles' energies from the gas were set against experiments, mostly for small molecules on silicon and metals, r²SCAN+rVV10 was off by 0.38 eV on average (70% of their mean size), and too low in 16. On the same structures the error was 0.30 eV (55%) in rev-vdW-DF2, 0.28 eV (51%) in RPBE.", "In 94 random steps of this kind, a second search with two to four times the tries found a path more than 0.1 eV lower, or one with no barrier, in 6, where barriers averaged 1.0 eV. Six slower ones hadn't ended, and neither search can find a mechanism that wasn't among its routes.", "On our structures, mostly of non-metals, VASP's single points repeated 133 of r²SCAN+rVV10's barriers to 0.008 eV on average (1% of their mean size), and 159 reaction energies to 0.012 eV (1%). A finer k-mesh moved such values by under 0.01 eV on average (under 1%), and by 0.17 eV at most.", "Energies are electronic ones, extrapolated to no smearing, with no zero-point, thermal or entropy terms and no spin–orbit coupling. They hold for this slab and coverage, and the slab's size wasn't varied for this case."], "reacting_bonds": {"site_and_mechanism": "the Si atom enters the Si–H bond", "bonds_to_form": ["Si297–Si23", "Si297–H295"], "bonds_to_break": ["Si23–H295"]}, "outcome": "One saddle was found on the path.", "values": [{"quantity": "barrier", "definition": "The energy of the saddle less that of the adsorbed complex. The path itself starts 0.20 eV above the latter, and no barrier between those two was calculated.", "eV": {"r²SCAN+rVV10": 0.62, "CCSD(T) on a cluster": 0.81, "HSE06-D3(BJ)": 0.82, "rev-vdW-DF2": 0.71, "RPBE": 0.34, "ωB97M-V": 0.93}, "agreement": "The slab's 4 methods with dispersion span 0.31 eV, or 50% of r²SCAN+rVV10's value.", "zero_point_term_to_add_eV": {"r²SCAN+rVV10": -0.01}}, {"quantity": "saddle's energy from the gas", "definition": "The energy of the saddle less that of the reactants apart. It's negative where the saddle lies below the gas's level.", "eV": {"r²SCAN+rVV10": -0.09, "CCSD(T) on a cluster": 0.22, "HSE06-D3(BJ)": -0.18, "rev-vdW-DF2": 0.06, "RPBE": 0.54, "ωB97M-V": 0.29}, "agreement": "The slab's 4 methods with dispersion disagree on the sign, and span 0.47 eV. RPBE, without dispersion, has the opposite sign to r²SCAN+rVV10. CCSD(T) on a cluster has the opposite sign to r²SCAN+rVV10.", "zero_point_term_to_add_eV": {"r²SCAN+rVV10": 0.0}}, {"quantity": "reverse barrier", "definition": "The energy of the saddle less that of the path's end.", "eV": {"r²SCAN+rVV10": 1.99, "CCSD(T) on a cluster": 2.21, "HSE06-D3(BJ)": 2.04, "rev-vdW-DF2": 1.85, "RPBE": 1.74, "ωB97M-V": 2.15}, "agreement": "The slab's 4 methods with dispersion span 0.30 eV, or 15% of r²SCAN+rVV10's value.", "zero_point_term_to_add_eV": {"r²SCAN+rVV10": -0.07}}, {"quantity": "largest rise", "definition": "Each method's own largest rise from one state to a later one, between the reactants and the products, among the states that it calculated. In r²SCAN+rVV10 it's from the adsorbed complex to the saddle.", "eV": {"r²SCAN+rVV10": 0.62, "CCSD(T) on a cluster": 0.81, "HSE06-D3(BJ)": 0.82, "rev-vdW-DF2": 0.71, "RPBE": 0.54, "ωB97M-V": 0.93}, "agreement": "The slab's 4 methods with dispersion span 0.31 eV, or 50% of r²SCAN+rVV10's value.", "zero_point_term_to_add_eV": {"r²SCAN+rVV10": -0.01}}, {"quantity": "adsorption energy", "definition": "The energy of the adsorbed complex less that of the reactants apart. It's negative where the gas binds, before it reacts. Only places near the reacting sites were searched.", "eV": {"r²SCAN+rVV10": -0.71, "CCSD(T) on a cluster": -0.59, "HSE06-D3(BJ)": -1.0, "rev-vdW-DF2": -0.65, "RPBE": 0.2, "ωB97M-V": -0.65}, "agreement": "The slab's 4 methods with dispersion agree on the sign, and span 0.35 eV, or 49% of r²SCAN+rVV10's value. RPBE, without dispersion, has the opposite sign to r²SCAN+rVV10.", "zero_point_term_to_add_eV": {"r²SCAN+rVV10": 0.01}}, {"quantity": "reaction energy", "definition": "The energy of the path's end less that of the reactants apart. It's negative where the step releases energy. The product is the minimum in which this path ends, and may not be the lowest.", "eV": {"r²SCAN+rVV10": -2.08, "CCSD(T) on a cluster": -1.99, "HSE06-D3(BJ)": -2.21, "rev-vdW-DF2": -1.79, "RPBE": -1.21, "ωB97M-V": -1.87}, "agreement": "The slab's 4 methods with dispersion agree on the sign, and span 0.42 eV, or 20% of r²SCAN+rVV10's value. RPBE, without dispersion, has the same sign as r²SCAN+rVV10.", "zero_point_term_to_add_eV": {"r²SCAN+rVV10": 0.07}}], "rate_constants": {"about": "log₁₀ of rates in s⁻¹ over one saddle at one site, by harmonic transition-state theory. Each takes its method's energies, and r²SCAN+rVV10's quantum vibrations of the atoms that the zero-point terms cover, with those under 50 cm⁻¹ raised to that. The spread is that of the methods with dispersion. It isn't the whole error, since tunnelling, other paths, anharmonic motion and the other atoms' entropy are left out. None is given where a barrier is too low for the theory, or from a molecule that the method binds by under 3kT. They haven't been checked against measurements, and aren't rates of growth or etching.", "tables": [{"of": "From the gas over the saddle. It's for a free site and an ideal gas at 1 Torr, and holds while adsorbed molecules mostly desorb again. None is given where they would mostly fill the site.", "rates": [{"celsius": 400, "log10_per_second": {"r²SCAN+rVV10": 1.6, "CCSD(T) on a cluster": -0.8, "HSE06-D3(BJ)": 2.2, "rev-vdW-DF2": 0.4, "RPBE": -3.1, "ωB97M-V": -1.3}, "spread_in_decades": 3.5}, {"celsius": 600, "log10_per_second": {"r²SCAN+rVV10": 1.6, "CCSD(T) on a cluster": -0.2, "HSE06-D3(BJ)": 2.1, "rev-vdW-DF2": 0.7, "RPBE": -2.0, "ωB97M-V": -0.6}, "spread_in_decades": 2.7}, {"celsius": 800, "log10_per_second": {"r²SCAN+rVV10": 1.6, "CCSD(T) on a cluster": 0.2, "HSE06-D3(BJ)": 2.1, "rev-vdW-DF2": 0.9, "RPBE": -1.3, "ωB97M-V": -0.1}, "spread_in_decades": 2.2}, {"celsius": 1000, "log10_per_second": {"r²SCAN+rVV10": 1.7, "CCSD(T) on a cluster": 0.5, "HSE06-D3(BJ)": 2.1, "rev-vdW-DF2": 1.1, "RPBE": -0.8, "ωB97M-V": 0.2}, "spread_in_decades": 1.9}]}, {"of": "From the adsorbed complex over the saddle. The molecule can desorb instead, so this doesn't rank gases by how readily they react.", "rates": [{"celsius": 400, "log10_per_second": {"r²SCAN+rVV10": 7.6, "CCSD(T) on a cluster": 6.2, "HSE06-D3(BJ)": 6.1, "rev-vdW-DF2": 6.9, "RPBE": null, "ωB97M-V": 5.3}, "spread_in_decades": 2.3}, {"celsius": 600, "log10_per_second": {"r²SCAN+rVV10": 8.6, "CCSD(T) on a cluster": 7.5, "HSE06-D3(BJ)": 7.5, "rev-vdW-DF2": 8.1, "RPBE": null, "ωB97M-V": 6.8}, "spread_in_decades": 1.8}, {"celsius": 800, "log10_per_second": {"r²SCAN+rVV10": 9.3, "CCSD(T) on a cluster": 8.4, "HSE06-D3(BJ)": 8.4, "rev-vdW-DF2": 8.9, "RPBE": null, "ωB97M-V": 7.8}, "spread_in_decades": 1.5}, {"celsius": 1000, "log10_per_second": {"r²SCAN+rVV10": 9.7, "CCSD(T) on a cluster": 9.0, "HSE06-D3(BJ)": 8.9, "rev-vdW-DF2": 9.4, "RPBE": null, "ωB97M-V": 8.5}, "spread_in_decades": 1.2}]}, {"of": "Backwards from the path's end over the saddle.", "rates": [{"celsius": 400, "log10_per_second": {"r²SCAN+rVV10": -1.5, "CCSD(T) on a cluster": -3.1, "HSE06-D3(BJ)": -1.9, "rev-vdW-DF2": -0.5, "RPBE": 0.3, "ωB97M-V": -2.7}, "spread_in_decades": 2.6}, {"celsius": 600, "log10_per_second": {"r²SCAN+rVV10": 1.8, "CCSD(T) on a cluster": 0.6, "HSE06-D3(BJ)": 1.5, "rev-vdW-DF2": 2.6, "RPBE": 3.2, "ωB97M-V": 0.9}, "spread_in_decades": 2.0}, {"celsius": 800, "log10_per_second": {"r²SCAN+rVV10": 3.9, "CCSD(T) on a cluster": 2.9, "HSE06-D3(BJ)": 3.7, "rev-vdW-DF2": 4.6, "RPBE": 5.1, "ωB97M-V": 3.2}, "spread_in_decades": 1.7}, {"celsius": 1000, "log10_per_second": {"r²SCAN+rVV10": 5.4, "CCSD(T) on a cluster": 4.5, "HSE06-D3(BJ)": 5.2, "rev-vdW-DF2": 5.9, "RPBE": 6.3, "ωB97M-V": 4.7}, "spread_in_decades": 1.4}]}]}, "states": {"about": "All of these are r²SCAN+rVV10's, unless a key names another method. An atom's number is its place in the cell, and a bonded neighbour is any atom within about 1.3 times the sum of the covalent radii, which at a saddle can be a mere contact. Energies count from the surface before the step, with any arriving gas far away. An imaginary wavenumber is from DFT's curvature along a direction that the optimiser's model gave, so its size is a lower limit. Stiff vibrations are the harmonic ones above 1300 cm⁻¹, of the atoms around the reacting bonds alone. Bader's charges are left out where their basins were doubtful, and on a slab with covalent bonds between like atoms, where their signs can mislead. Löwdin's are on another scale, and are too positive by the electrons that their orbitals miss, as their mean shows. A slab's gap and edges are those of the whole thin slab at its k-points, surface states and underside included, so they aren't the material's own. Those points omit Γ, so they can overstate even the slab's gap, and serve only to compare states. Where a molecule has no bound empty level, its LUMO is a state of its box. The dipole is the whole cell's, and is positive where its positive end is on top.", "in_order": [{"state": "the surface before the step", "is": "a minimum", "lengths_Å": {"Si23–H295": 1.49}, "stiff_vibrations_per_cm": [2156], "bonded_neighbours_Å": {"Si23": "H295 1.49, Si55 2.38, Si54 2.40, Si27 2.50", "H295": "Si23 1.49"}, "loewdin_charges_e": {"Si23": 0.17, "H295": -0.04, "mean of all atoms": 0.04}, "gap_eV": {"r²SCAN+rVV10": 1.42, "HSE06-D3(BJ)": 1.85}, "band_edges_from_the_vacuum_eV": {"r²SCAN+rVV10": {"highest_filled": -5.29, "lowest_empty": -3.87}, "HSE06-D3(BJ)": {"highest_filled": -5.52, "lowest_empty": -3.67}}, "dipole_e_Å": 0.47}, {"state": "the arriving gas", "is": "a molecule of SiCl₂", "bonded_neighbours_Å": {"Si297": "Cl298 2.08, Cl299 2.08"}, "loewdin_charges_e": {"Si297": 0.6, "mean of all atoms": 0.06}, "homo_lumo_gap_eV": {"r²SCAN+rVV10": 3.3, "HSE06-D3(BJ)": 4.12}}, {"state": "the adsorbed complex", "is": "a minimum off the path, the lowest that was found with the gas whole, which may lie at another site", "energy_eV": -0.71, "lengths_Å": {"Si297–Si23": 2.93, "Si297–Si19": 3.04}, "stiff_vibrations_per_cm": [2056], "bonded_neighbours_Å": {"Si19": "H287 1.51, Si50 2.36, Si51 2.36, Si15 2.42", "Si23": "H295 1.51, Si55 2.38, Si54 2.39, Si27 2.54", "Si297": "Cl298 2.10, Cl299 2.10"}, "loewdin_charges_e": {"Si19": 0.14, "Si23": 0.17, "Si297": 0.54, "mean of all atoms": 0.04}, "gap_eV": {"r²SCAN+rVV10": 1.41, "HSE06-D3(BJ)": 1.84}, "dipole_e_Å": 0.24}, {"state": "the path's start", "is": "a minimum", "energy_eV": -0.5, "lengths_Å": {"Si297–Si23": 3.06, "Si297–H295": 1.99, "Si23–H295": 1.54}}, {"state": "the saddle", "is": "a saddle", "energy_eV": -0.09, "lengths_Å": {"Si297–Si23": 2.34, "Si297–H295": 1.67, "Si23–H295": 1.79}, "angles_deg": {"H295–Si23–Si297": 45, "Si23–H295–Si297": 85}, "imaginary_wavenumber_per_cm": 275, "stiff_vibrations_per_cm": [1505], "bonded_neighbours_Å": {"Si23": "H295 1.79, Si297 2.34, Si55 2.42, Si54 2.44, Si27 2.48", "H295": "Si297 1.67, Si23 1.79", "Si297": "H295 1.67, Cl298 2.07, Cl299 2.07, Si23 2.34"}, "loewdin_charges_e": {"Si23": 0.2, "H295": -0.02, "Si297": 0.57, "mean of all atoms": 0.04}, "gap_eV": {"r²SCAN+rVV10": 1.3, "HSE06-D3(BJ)": 1.74}, "dipole_e_Å": 0.21}, {"state": "the path's end", "is": "a minimum", "energy_eV": -2.08, "lengths_Å": {"Si297–Si23": 2.33, "Si297–H295": 1.48, "Si23–H295": 3.29}, "stiff_vibrations_per_cm": [2224], "bonded_neighbours_Å": {"Si23": "Si297 2.33, Si55 2.39, Si54 2.40, Si27 2.50", "H295": "Si297 1.48", "Si297": "H295 1.48, Cl299 2.06, Cl298 2.06, Si23 2.33"}, "loewdin_charges_e": {"Si23": 0.0, "H295": -0.07, "Si297": 0.8, "mean of all atoms": 0.04}, "gap_eV": {"r²SCAN+rVV10": 1.42, "HSE06-D3(BJ)": 1.86}, "dipole_e_Å": 0.34}]}, "structures": {"about": "Positions in Å of the reacting groups and the atoms that hold them, with the vacuum along +z. The slab is periodic in its plane, so two bonded atoms may be printed a cell apart. The minima and saddles are r²SCAN+rVV10's.", "the path's start": "Si23 7.71 10.68 13.63; Si27 7.75 13.17 13.55; Si54 5.74 9.86 12.55; Si55 9.63 9.84 12.51; H295 7.77 10.24 15.11; Si297 8.21 11.59 16.51; Cl298 6.16 12.13 16.66; Cl299 8.29 9.97 17.84", "the saddle": "Si23 7.74 10.72 13.72; Si27 7.74 13.20 13.56; Si54 5.77 9.87 12.57; Si55 9.63 9.83 12.51; H295 6.85 10.43 15.25; Si297 8.36 10.53 15.96; Cl298 7.78 11.92 17.38; Cl299 8.31 8.65 16.84", "the path's end": "Si23 7.71 10.67 13.70; Si27 7.75 13.16 13.55; Si54 5.76 9.87 12.56; Si55 9.62 9.85 12.52; H295 6.72 9.77 16.70; Si297 7.95 9.96 15.90; Cl298 9.10 11.35 16.90; Cl299 8.94 8.15 15.93"}, "run_times": ["relaxations with the learned potential PET-MAD and D3(BJ) (296 atoms): 41 s on 8 vCPUs (AMD EPYC).", "search for the step's paths with the learned potential PET-MAD and D3(BJ) (299 atoms): 5,823 s on 16 vCPUs (Intel Xeon).", "r²SCAN+rVV10 relaxation in our DFT code, with the learned potential PET-MAD choosing the steps, 4 runs (296 to 299 atoms): 129 to 477 s each on 16 vCPUs (AMD EPYC, Intel Xeon).", "a run of our DFT code that needed more memory, 9 runs (296 to 299 atoms): 159 to 496 s each on 16 vCPUs (AMD EPYC, Intel Xeon).", "r²SCAN+rVV10 single point in our DFT code, with a search for lower electronic states, 7 runs (296 to 299 atoms): 204 to 481 s each on 32 vCPUs (AMD EPYC).", "r²SCAN+rVV10 relaxation of a molecule in our DFT code, with the learned potential PET-MAD choosing the steps (3 atoms): 15 s on 8 vCPUs (AMD EPYC).", "r²SCAN+rVV10 single point of a molecule in our DFT code, with a search for lower electronic states (3 atoms): 24 s on 8 vCPUs (AMD EPYC).", "r²SCAN+rVV10 search for saddles and their ends in our DFT code, with the learned potential PET-MAD choosing the steps (299 atoms): 2,447 s on 16 vCPUs (AMD EPYC).", "rev-vdW-DF2 single point of a molecule in our DFT code, with a search for lower electronic states (3 atoms): 11 s on 8 vCPUs (AMD EPYC).", "RPBE single point of a molecule in our DFT code, with a search for lower electronic states (3 atoms): 6 s on 8 vCPUs (AMD EPYC).", "HSE06-D3(BJ) single point of a molecule in our DFT code, with a search for lower electronic states (3 atoms): 16 s on 8 vCPUs (AMD EPYC).", "ωB97M-V single point of a molecule in our DFT code, with a search for lower electronic states (3 atoms): 31 s on 8 vCPUs (AMD EPYC).", "rev-vdW-DF2 single point in our DFT code, with a search for lower electronic states (296 atoms): 148 s on 32 vCPUs (AMD EPYC).", "RPBE single point in our DFT code, with a search for lower electronic states (296 atoms): 235 s on 16 vCPUs (AMD EPYC).", "HSE06-D3(BJ) single point in our DFT code, with a search for lower electronic states (296 atoms): 47 s on one H200.", "ωB97M-V single point in our DFT code, with a search for lower electronic states (296 atoms): 210 s on one H200.", "rev-vdW-DF2 single points on 3 structures in our DFT code, with a search for lower electronic states (299 atoms): 528 s on 32 vCPUs (AMD EPYC).", "RPBE single points on 3 structures in our DFT code, with a search for lower electronic states (299 atoms): 657 s on 16 vCPUs (AMD EPYC).", "HSE06-D3(BJ) single points on 3 structures in our DFT code, with a search for lower electronic states (299 atoms): 132 s on one H200.", "ωB97M-V single points on 3 structures in our DFT code, with a search for lower electronic states (299 atoms): 635 s on one H200.", "r²SCAN+rVV10 force constants by finite differences in our DFT code, 4 runs (296 to 299 atoms): 1,443 to 2,859 s each on 16 vCPUs (AMD EPYC, Intel Xeon).", "r²SCAN+rVV10 force constants by finite differences in our DFT code (3 atoms): 42 s on 8 vCPUs (AMD EPYC).", "single points of a molecule or a capped cluster in HSE06-D3(BJ), ωB97M-V, r²SCAN+rVV10, in a triple-zeta basis, in our DFT code, 5 runs (3 to 17 atoms): 6 to 16 s each on 8 vCPUs (AMD EPYC).", "CCSD(T) of a molecule or a capped cluster in a triple-zeta basis, with MP2 in a quadruple-zeta one, in our DFT code, 2 runs (3 to 14 atoms): 19 to 48 s each on 8 vCPUs (AMD EPYC, Intel Xeon).", "CCSD(T) of a molecule or a capped cluster in a triple-zeta basis, with MP2 in a quadruple-zeta one, in our DFT code, 3 runs (17 atoms): 49 to 83 s each on 16 vCPUs (AMD EPYC)."]}